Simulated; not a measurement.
{"formula": "AgMg3S4", "space_group": "Pm-3m", "property": "electric field gradients and quadrupole couplings", "method": {"name": "r²SCAN", "program": "dft", "known_error": "In our tests on 74 crystals, 83 quadrupole couplings of various elements lay typically 10% from the measured ones, and within 25% four times in five, though small ones can be far off."}, "notes": ["The gradients are for atoms at rest. Vzz is the tensor's principal value of largest size. A coupling is the size of eQVzz/h, for the isotope's tabulated quadrupole moment Q (Stone, IAEA, INDC(NDS)-0833, 2021). A site's number counts its element's sites in the structure's order."], "caution": "Some of these results are doubtful; see the notes after them.", "structure": {"cell": {"a": 5.219}, "sites": [["Ag", "1a", 0, 0, 0], ["Mg", "3c", 0, 0.5, 0.5], ["S", "1b", 0.5, 0.5, 0.5], ["S", "3d", 0.5, 0, 0]], "relaxed_in": "r²SCAN", "starting_structure": "a calculated one, made by putting other elements into a structure from the Materials Project or the Crystallography Open Database and relaxing it with the learned potential PET-OMat"}, "values": {"sites": {"Ag": {"Vzz_1e21_V_per_m2": 0.0}, "Mg": {"Vzz_1e21_V_per_m2": -0.05, "asymmetry": 0.0, "Vzz_axis": "along ⟨100⟩ (towards a neighbouring S)", "isotope": "25Mg", "quadrupole_coupling_size_MHz": 0.234, "highest_NQR_line_MHz": 0.07}, "S1": {"Vzz_1e21_V_per_m2": 0.0}, "S2": {"Vzz_1e21_V_per_m2": 9.71, "asymmetry": 0.0, "isotope": "33S", "quadrupole_coupling_size_MHz": 16.3, "highest_NQR_line_MHz": 8.14}}}, "ground_state": {"method": "r²SCAN", "program": "dft", "energy_above_hull_meV_per_atom": 23, "magnetic_order": "none"}, "notes_on_the_results": {"notes": ["Among the atoms of Mg, Vzz lies along 3 different directions.", "At S2, a coarser mesh of k-points may change the gradient by up to a quarter, or by 0.04 × 10²¹ V/m² where it is small."]}, "run_times": {"this_property": ["r²SCAN single point with electric field gradients, 2 runs (8 atoms): 9 s (1,372 k-points) and 15 s (2,916 k-points) on 4 vCPUs (AMD EPYC)."]}}